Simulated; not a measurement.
{"formula": "VRuAs", "space_group": "F-43m", "property": "Bader charges", "method": {"name": "r²SCAN, with Bader's analysis of the density", "program": "our DFT code", "known_error": "In our tests on over 100 crystals, our DFT code's and VASP's mean charges of an element differed by 0.01 e in the median, and by about 0.3 e at most, in perchlorates, where our DFT code's match a calculation with all the electrons."}, "notes": ["A Bader charge is not an oxidation state: in a salt it's usually smaller, and in an alloy it also counts how the atoms share the space.", "Our own script averages the atoms' charges, and gives any maximum of the density on a bond between two like atoms of a non-metal or metalloid to those atoms."], "caution": "The crystal's structure or ground state is in some doubt; see the notes after the results.", "values": {"mean_charges_e": {"V": 1.18, "Ru": -0.73, "As": -0.46}, "mean_basin_volumes_Å3": {"V": 10.7, "Ru": 18.0, "As": 18.8}}, "structure": {"cell": {"a": 5.75}, "sites": [["V", "4a", 0, 0, 0], ["Ru", "4c", 0.25, 0.25, 0.25], ["As", "4b", 0.5, 0.5, 0.5]], "relaxed_in": "r²SCAN", "starting_structure": "a calculated one from the Open Quantum Materials Database"}, "ground_state": {"method": "r²SCAN", "program": "our DFT code", "energy_above_hull_meV_per_atom": 0, "magnetic_order": "none"}, "notes_on_the_results": {"notes": ["The remaining notes are on the crystal's structure and ground state.", "Learned potentials relaxed some other structures of this formula and put them higher, and DFT didn't calculate them, so one may still be lower.", "In r²SCAN, a gap as narrow as this crystal's is often half the real one, or less."]}, "run_times": {"this_property": ["Our DFT code, r²SCAN single point with Bader charges (3 atoms, 9×9×9 k-mesh): 6 s on 4 vCPUs (AMD EPYC)."]}}